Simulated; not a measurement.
{"material": "amorphous SiO₂/largely crystalline HfO₂ with an oxide layer of 50% Ba and 50% Ca", "family": "dipole layers between amorphous silica and largely crystalline hafnia", "design": {"dopant": "Ca", "codopant": "Ba", "share": 50}, "added_cations_1e14_per_cm2": {"Ba": 3.63, "Ca": 3.63}, "method": "Learned potentials made this structure. NEP89 quenched the two films, and PET-MAD relaxed them, and then, with every mass set to 25 u, melted the middle of the stack at 5000 K, held it at 3200 K for 4.5 ps, cooled it to 1400 K in 9 ps and then to 100 K, and relaxed it. r²SCAN at 500 eV (PAW, Γ point, dipole correction) then relaxed it for up to 12 steps, towards 0.12 eV/Å. Atoms tagged 0 stayed where the potentials put them, and those tagged 2 moved as one body. The undoped stacks' and crystalline oxides' values were calculated beforehand in the DFT code, with the same PAW files. A threshold shift is the vacuum step of a blank, which is the same stack with a layer of HfO₂, less this stack's.", "check_against_measurements": "This method missed its check: for six elements, differences between mean shifts were 0.32 V off, where 0.25 was allowed and predicting no change gives 0.44. That supports a large change's direction, and not its size. The other quantities are unchecked. No measured shift was compared for Ba. No measured shift was compared for Ca.", "limits": "There is no silicon channel, gate metal or fixed charge, and the layer was put at the interface by hand. The potentials have no explicit long-range electrostatics. PET-MAD's energies favour large dipoles more than r²SCAN's do, so it probably exaggerates differences between layers. The slab's free faces can set its gap. The melt's height is fixed by an assumed volume for each oxide, which the added thickness mostly repeats.", "note": "This is one small glass. Its step scatters from glass to glass by 0.6 to 1.2 V, depending on the layer, so only the mean of many is a prediction. A state's shares are as the DFT code divides it among the atoms, and another division would give other shares.", "zero_of_the_shifts": "The blank only adds HfO₂ to HfO₂, which should shift nothing, yet its vacuum step lies 0.26 ± 0.05 V from that of the stack with no layer, for an unknown cause. So the zero of these shifts is unsure by about that much, and those from the blank were mostly more negative than the measured ones.", "threshold_shift_of_all_cells_V": {"mean": -1.093, "standard_error": 0.077, "cells": 128, "mean_from_the_stack_with_no_layer": -0.828}, "r2SCAN": {"vacuum_step_hafnia_less_silica_eV": 0.529, "slab_gap_eV": 3.394, "highest_filled_state_shares": {"Si": 0.0, "O": 0.95, "Hf": 0.05, "Ca": 0.0, "Ba": 0.0}, "lowest_empty_state_shares": {"Si": 0.2, "O": 0.66, "Hf": 0.0, "Ca": 0.02, "Ba": 0.12}, "threshold_shift_V": -2.931, "largest_force_left_eV_per_angstrom": 0.071, "dopants": {"Ba": {"effective_coordination_number": 4.56, "oxygen_bond_angstrom": 2.694, "share_of_its_oxygens_on_Si": 0.88, "share_of_its_oxygens_on_Hf": 0.31}, "Ca": {"effective_coordination_number": 5.35, "oxygen_bond_angstrom": 2.329, "share_of_its_oxygens_on_Si": 0.52, "share_of_its_oxygens_on_Hf": 0.67}}, "Si_O_Si_bridges": 39, "oxygens_on_one_Si": 18, "O_O_bonds": 0}, "structure_from_the_learned_potentials": {"cell_angstrom": [10.5, 10.5, 29.0], "elements": "Si O O O O O Si Si Si O O Si O O O O Si O Si O O Si Si O O O Si O O Si O O Si Si O Si O Si O O Si Si Si O O O O O Si O O O O O O O O O Si O O O Si O Si O Si O O O Si O Hf Hf Hf O O O O O O O O O O O O Hf Hf Hf O O Hf Hf Hf O Hf Hf O Hf Hf O O O O O Hf O O O Hf Hf O Hf O O O Hf O Hf O O O O O O O O Hf O O O O O O Hf Hf Hf O Hf O O O O O Ca Ca Ba O O Ca O O O Ba Ba Ca Ba O O", "tags": "1110001011101001010110000001010001111000110010010101001010110110100101012222112221122111111211222121212111221111211122122111122222122121222111221111111111111111", "positions_angstrom": [[0.31, 7.487, 12.129], [9.337, 5.023, 9.738], [4.291, 0.689, 9.907], [1.648, 9.165, 5.575], [3.771, 7.743, 5.197], [7.476, 1.032, 5.838], [1.263, 3.946, 13.249], [8.667, 5.42, 8.251], [0.621, 5.257, 16.01], [10.032, 0.563, 12.655], [4.452, 3.073, 14.51], [5.131, 8.196, 5.984], [9.221, 7.412, 12.352], [7.151, 5.95, 8.131], [3.136, 3.356, 7.14], [9.106, 0.163, 15.912], [9.757, 3.975, 6.229], [0.255, 3.95, 11.847], [4.71, 3.02, 7.112], [5.504, 4.187, 12.229], [1.559, 4.309, 9.426], [0.182, 9.459, 6.191], [2.316, 7.725, 5.893], [6.136, 0.165, 7.86], [9.752, 8.157, 5.854], [8.655, 4.036, 7.417], [6.038, 0.501, 6.3], [1.96, 0.722, 11.256], [9.465, 2.635, 5.424], [0.337, 4.909, 10.468], [4.958, 1.707, 6.174], [1.26, 6.576, 5.474], [10.224, 6.617, 6.039], [3.56, 0.472, 11.345], [5.989, 8.154, 10.922], [5.435, 4.265, 13.832], [6.973, 8.943, 15.476], [5.891, 5.716, 7.142], [1.317, 1.88, 8.442], [0.708, 3.971, 6.946], [5.682, 1.211, 9.197], [4.452, 8.071, 11.25], [0.189, 0.71, 8.601], [9.818, 6.382, 7.61], [3.221, 0.751, 15.025], [0.458, 9.828, 7.767], [9.933, 0.17, 5.475], [4.041, 6.963, 12.333], [9.016, 1.282, 6.191], [2.484, 4.914, 12.913], [6.062, 6.858, 5.968], [10.211, 0.439, 10.087], [9.345, 1.273, 7.812], [4.539, 5.926, 8.034], [3.783, 9.442, 11.774], [2.402, 7.455, 7.503], [0.789, 6.374, 10.953], [9.585, 5.311, 5.3], [0.496, 0.065, 11.51], [3.623, 7.485, 9.892], [4.741, 8.423, 7.555], [4.101, 1.439, 12.53], [7.617, 10.198, 16.253], [5.104, 2.772, 8.657], [3.409, 1.92, 13.969], [5.697, 9.625, 5.478], [1.774, 3.389, 8.011], [1.212, 7.358, 13.46], [5.662, 4.224, 6.542], [6.923, 3.931, 14.435], [3.788, 7.325, 8.31], [6.882, 1.22, 10.24], [4.417, 4.545, 23.363], [7.917, 9.798, 23.381], [6.166, 1.881, 22.266], [7.917, 0.766, 21.989], [4.606, 4.864, 17.959], [1.152, 2.083, 18.12], [6.168, 8.504, 23.751], [4.418, 3.292, 21.778], [7.92, 8.547, 21.796], [7.722, 4.861, 17.943], [3.276, 8.295, 15.08], [6.164, 5.693, 23.796], [6.163, 0.447, 23.802], [6.183, 9.883, 19.969], [6.108, 2.137, 20.162], [3.11, 6.647, 14.177], [4.412, 8.749, 19.687], [6.173, 6.092, 18.586], [6.133, 7.376, 20.158], [4.417, 0.765, 21.981], [9.56, 6.133, 18.295], [0.841, 3.41, 19.556], [4.416, 9.8, 23.378], [0.916, 0.766, 21.982], [0.916, 4.547, 23.369], [7.934, 3.491, 19.645], [4.419, 8.545, 21.795], [6.118, 0.832, 18.549], [7.915, 4.545, 23.367], [0.939, 7.163, 18.238], [2.666, 0.45, 23.799], [7.651, 2.209, 18.14], [2.683, 9.919, 20.022], [6.16, 4.655, 19.993], [2.668, 7.135, 22.276], [9.663, 3.253, 23.742], [9.655, 2.209, 20.099], [4.468, 2.148, 18.14], [4.398, 3.533, 19.633], [2.791, 6.183, 18.208], [9.67, 8.506, 23.752], [7.987, 8.761, 19.665], [0.51, 4.596, 17.515], [4.48, 7.382, 18.106], [7.917, 6.021, 21.983], [9.666, 1.884, 22.27], [2.76, 7.355, 20.031], [9.668, 7.136, 22.277], [2.668, 5.694, 23.796], [6.386, 0.839, 16.295], [9.704, 9.804, 19.689], [1.284, 9.949, 17.9], [2.708, 2.168, 20.146], [2.668, 3.254, 23.734], [0.912, 3.293, 21.785], [9.668, 0.449, 23.803], [2.667, 1.882, 22.265], [7.916, 3.294, 21.781], [9.674, 4.675, 19.693], [9.666, 5.694, 23.797], [0.918, 6.018, 21.982], [4.401, 10.118, 18.072], [0.917, 8.544, 21.795], [0.935, 8.738, 19.588], [0.917, 9.8, 23.377], [6.167, 7.136, 22.275], [6.165, 3.252, 23.736], [2.691, 0.811, 18.547], [9.625, 7.334, 20.088], [2.562, 4.655, 19.499], [4.418, 6.018, 21.978], [2.667, 8.506, 23.749], [2.166, 5.851, 16.012], [9.71, 0.876, 18.081], [6.196, 3.167, 16.477], [7.965, 2.468, 12.318], [7.652, 9.974, 17.933], [7.864, 7.346, 18.176], [3.838, 5.07, 11.12], [0.416, 4.407, 14.582], [4.927, 5.656, 14.519], [9.865, 6.294, 16.117], [7.832, 6.746, 14.491], [0.967, 9.69, 15.115], [4.746, 9.706, 15.773], [8.103, 9.076, 10.467], [0.633, 8.94, 11.411], [1.904, 2.495, 13.577]]}, "structure_after_r2SCAN": {"cell_angstrom": [10.5, 10.5, 29.0], "elements": "Si O O O O O Si Si Si O O Si O O O O Si O Si O O Si Si O O O Si O O Si O O Si Si O Si O Si O O Si Si Si O O O O O Si O O O O O O O O O Si O O O Si O Si O Si O O O Si O Hf Hf Hf O O O O O O O O O O O O Hf Hf Hf O O Hf Hf Hf O Hf Hf O Hf Hf O O O O O Hf O O O Hf Hf O Hf O O O Hf O Hf O O O O O O O O Hf O O O O O O Hf Hf Hf O Hf O O O O O Ca Ca Ba O O Ca O O O Ba Ba Ca Ba O O", "tags": "1110001011101001010110000001010001111000110010010101001010110110100101012222112221122111111211222121212111221111211122122111122222122121222111221111111111111111", "positions_angstrom": [[0.317, 7.388, 11.969], [9.33, 4.963, 9.695], [4.344, 0.637, 9.874], [1.648, 9.165, 5.575], [3.771, 7.743, 5.197], [7.476, 1.032, 5.838], [1.266, 3.813, 12.996], [8.667, 5.42, 8.251], [0.548, 5.169, 15.59], [10.156, 0.379, 12.603], [4.406, 3.065, 14.302], [5.131, 8.196, 5.984], [9.243, 7.317, 12.246], [7.151, 5.95, 8.131], [3.136, 3.356, 7.14], [9.037, 0.346, 15.269], [9.757, 3.975, 6.229], [0.242, 3.782, 11.635], [4.71, 3.02, 7.112], [5.342, 4.068, 11.917], [1.606, 4.312, 9.375], [0.182, 9.459, 6.191], [2.316, 7.725, 5.893], [6.136, 0.165, 7.86], [9.752, 8.157, 5.854], [8.655, 4.036, 7.417], [6.038, 0.501, 6.3], [2.04, 0.541, 11.128], [9.465, 2.635, 5.424], [0.328, 4.84, 10.369], [4.958, 1.707, 6.174], [1.26, 6.576, 5.474], [10.224, 6.617, 6.039], [3.637, 0.351, 11.301], [6.021, 8.012, 10.685], [5.392, 4.183, 13.502], [6.998, 9.082, 14.699], [5.891, 5.716, 7.142], [1.317, 1.88, 8.442], [0.708, 3.971, 6.946], [5.722, 1.212, 9.192], [4.521, 7.969, 11.142], [0.189, 0.71, 8.601], [9.818, 6.382, 7.61], [3.118, 0.774, 15.014], [0.458, 9.828, 7.767], [9.933, 0.17, 5.475], [4.116, 6.817, 12.158], [9.016, 1.282, 6.191], [2.454, 4.808, 12.654], [6.062, 6.858, 5.968], [10.204, 0.44, 10.077], [9.345, 1.273, 7.812], [4.539, 5.926, 8.034], [3.946, 9.345, 11.763], [2.402, 7.455, 7.503], [0.801, 6.291, 10.816], [9.585, 5.311, 5.3], [0.565, -0.064, 11.4], [3.541, 7.507, 9.857], [4.741, 8.423, 7.555], [4.128, 1.271, 12.527], [7.578, 10.3, 15.602], [5.104, 2.772, 8.657], [3.378, 1.866, 13.882], [5.697, 9.625, 5.478], [1.774, 3.389, 8.011], [1.265, 7.255, 13.246], [5.662, 4.224, 6.542], [6.916, 3.855, 14.017], [3.788, 7.325, 8.31], [6.915, 1.231, 10.237], [4.394, 4.542, 22.743], [7.894, 9.794, 22.761], [6.143, 1.878, 21.646], [7.894, 0.762, 21.368], [4.58, 4.87, 17.406], [1.138, 2.092, 17.488], [6.145, 8.5, 23.13], [4.395, 3.289, 21.158], [7.897, 8.544, 21.176], [7.691, 4.856, 17.343], [3.266, 8.161, 14.854], [6.141, 5.689, 23.175], [6.14, 0.443, 23.182], [6.187, 9.897, 19.364], [6.079, 2.137, 19.548], [3.132, 6.526, 13.941], [4.401, 8.775, 19.088], [6.147, 6.09, 18.024], [6.136, 7.393, 19.55], [4.394, 0.762, 21.361], [9.518, 6.13, 17.788], [0.798, 3.397, 18.956], [4.393, 9.796, 22.758], [0.893, 0.763, 21.362], [0.893, 4.543, 22.748], [7.914, 3.487, 19.062], [4.396, 8.542, 21.174], [6.1, 0.834, 17.95], [7.892, 4.542, 22.746], [0.929, 7.142, 17.677], [2.643, 0.446, 23.179], [7.643, 2.195, 17.556], [2.661, 9.931, 19.355], [6.139, 4.653, 19.41], [2.645, 7.132, 21.655], [9.64, 3.25, 23.121], [9.635, 2.202, 19.467], [4.468, 2.161, 17.536], [4.356, 3.52, 19.047], [2.81, 6.2, 17.688], [9.646, 8.502, 23.131], [7.952, 8.773, 19.04], [0.32, 4.499, 17.049], [4.496, 7.392, 17.526], [7.894, 6.017, 21.363], [9.643, 1.88, 21.65], [2.76, 7.369, 19.44], [9.645, 7.133, 21.656], [2.645, 5.691, 23.176], [6.324, 0.894, 15.678], [9.66, 9.809, 19.048], [1.218, 9.949, 17.3], [2.69, 2.151, 19.502], [2.645, 3.25, 23.114], [0.889, 3.29, 21.164], [9.645, 0.445, 23.183], [2.644, 1.879, 21.644], [7.893, 3.29, 21.161], [9.611, 4.695, 19.196], [9.643, 5.69, 23.176], [0.895, 6.015, 21.362], [4.417, 10.113, 17.478], [0.894, 8.541, 21.174], [0.907, 8.758, 18.986], [0.894, 9.797, 22.757], [6.144, 7.133, 21.654], [6.142, 3.248, 23.115], [2.677, 0.83, 17.854], [9.584, 7.358, 19.479], [2.519, 4.65, 18.91], [4.395, 6.015, 21.357], [2.644, 8.503, 23.128], [2.126, 5.646, 15.616], [9.68, 0.914, 17.472], [6.151, 3.236, 16.078], [8.191, 2.346, 12.376], [7.604, 9.958, 17.254], [7.831, 7.346, 17.532], [3.769, 5.009, 10.832], [0.307, 4.256, 14.234], [4.978, 5.563, 14.278], [9.886, 6.3, 15.626], [7.705, 6.639, 14.316], [0.898, 9.535, 14.8], [4.746, 9.662, 15.257], [8.052, 9.217, 10.868], [0.632, 8.824, 11.211], [1.902, 2.379, 13.351]]}, "run_times": ["melt and quench of 2 cells with the learned potential PET-MAD, 64 runs (160 atoms): 1,966 to 6,242 s each on 4 vCPUs (AMD EPYC, Intel Xeon).", "r²SCAN relaxation, 128 runs (160 atoms): 118 to 1,112 s each on 16 vCPUs (AMD EPYC, Intel Xeon).", "HSE06 single point, 4 runs (160 atoms): 519 to 1,405 s each on 16 vCPUs (AMD EPYC, Intel Xeon)."]}